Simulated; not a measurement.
{"formula": "HfTi2Ni2Pd2As4", "space_group": "Pm", "property": "relaxed structure and formation energy", "method": {"name": "r²SCAN", "program": "dft", "known_error": "On compounds other than oxides and halides in our tests, it missed measured formation enthalpies by 0.06 eV per atom and volumes by 1.6% on average. Its competing phases and elements may have used any of our builds. Put on one zero, their energies agreed within 0.13 meV per atom in nine of ten, but about one magnetic run in fifty ended in another state."}, "notes": ["A learned potential took the relaxation's first steps, and DFT finished it. No distortion of lower symmetry was looked for, except any that an order of spins or orbitals brings, so the crystal may be unstable against one.", "The values with spin–orbit coupling rest on a further run, with no atom moved. All the others leave it out.", "The hull is built from a list of measured and predicted phases of these elements, in the same method. Most of those were relaxed by a learned potential and then loosely by DFT, which in a few left the potential's cell as it was.", "In our tests the cohesive energies of 22 transition metals missed by 0.4 eV per atom on average, and a compound carries its elements' errors in proportion.", "The states at the Fermi level are averaged over about 0.1 eV.", "A label such as Ti1 counts that element's sites, in the structure's order.", "The formation energy is relative to hcp Hf, ω-Ti (lower in r²SCAN than its usual form), ferromagnetic fcc Ni, fcc Pd (ferromagnetic in r²SCAN, unlike the real metal; the moments lower that metal by about 10 meV per Pd atom) and black As (not its usual form).", "Our list of phases has no other structure of this formula, so none was compared."], "structure": {"cell": {"a": 6.365, "b": 3.778, "c": 7.283, "beta": 90.35}, "sites": [["Hf", "1a", 0, 0, 0], ["Ti", "1a", 0.4956, 0, 0.1464], ["Ti", "1b", 0.9282, 0.5, 0.6256], ["Ni", "1a", 0.0855, 0, 0.3743], ["Ni", "1a", 0.5994, 0, 0.7625], ["Pd", "1b", 0.3099, 0.5, 0.8831], ["Pd", "1b", 0.8248, 0.5, 0.2554], ["As", "1a", 0.2163, 0, 0.6706], ["As", "1a", 0.6869, 0, 0.4555], ["As", "1b", 0.2348, 0.5, 0.2302], ["As", "1b", 0.7036, 0.5, 0.9279]], "relaxed_in": "r²SCAN", "before_relaxation": {"source": "a calculated one from the Open Quantum Materials Database", "space_group": "Pm", "cell": {"a": 6.364, "b": 3.795, "c": 7.339, "beta": 90.22}, "sites": [["Hf", "1a", 0, 0, 0], ["Ti", "1a", 0.4947, 0, 0.1441], ["Ti", "1b", 0.926, 0.5, 0.627], ["Ni", "1a", 0.0849, 0, 0.3737], ["Ni", "1a", 0.6011, 0, 0.7629], ["Pd", "1b", 0.309, 0.5, 0.8807], ["Pd", "1b", 0.822, 0.5, 0.2579], ["As", "1a", 0.2159, 0, 0.6694], ["As", "1a", 0.6805, 0, 0.4552], ["As", "1b", 0.2349, 0.5, 0.2296], ["As", "1b", 0.7035, 0.5, 0.93]]}}, "values": {"formation_energy_eV_per_atom": -0.756, "energy_above_hull_meV_per_atom": 37, "cohesive_energy_eV_per_atom": 4.82, "band_gap_eV": 0.0, "states_at_fermi_level_per_eV_per_atom": 0.2, "unenhanced_sommerfeld_coefficient_mJ_per_K2_per_mol_of_atoms": 0.47, "density_g_per_cm3": 8.57, "volume_Å3_per_atom": 15.92, "magnetic_order": "none", "formation_energy_with_spin_orbit_eV_per_atom": -0.754, "band_gap_with_spin_orbit_eV": 0.0, "states_at_fermi_level_with_spin_orbit_per_eV_per_atom": 0.2, "dimensions_of_bonding": 3, "is_polar": true, "nearest_neighbours_Å": {"Ni–As": 2.31, "Pd–As": 2.5, "Ti–As": 2.55, "Hf–As": 2.72}, "neighbours": {"Hf": "5 As (2 at 2.72, 1 at 2.77 and 2 at 2.93 Å), 2 Ni at 2.78 and 3.07 Å, 4 Pd (2 at 2.86 and 2 at 2.88 Å) and 4 Ti (1 at 3.32, 2 at 3.35 and 1 at 3.39 Å)", "Ti1": "5 As (1 at 2.55, 2 at 2.59 and 2 at 2.81 Å), 2 Ni at 2.88 and 3.10 Å, 4 Pd (2 at 2.93 and 2 at 2.94 Å) and 2 Hf at 3.32 and 3.39 Å", "Ti2": "5 As (1 at 2.63, 2 at 2.65 and 2 at 2.73 Å), 2 Pd at 2.77 and 3.06 Å, 4 Ni (2 at 2.82 and 2 at 2.99 Å) and 2 Hf at 3.35 Å [1 more As at 3.49 Å]", "Ni1": "4 As (1 at 2.31, 2 at 2.36 and 1 at 2.61 Å), 2 Pd at 2.66 Å, 1 Hf at 2.78 Å and 3 Ti (2 at 2.82 and 1 at 3.10 Å)", "Ni2": "4 As (1 at 2.31, 2 at 2.33 and 1 at 2.52 Å), 2 Pd at 2.78 Å, 3 Ti (1 at 2.88 and 2 at 2.99 Å) and 1 Hf at 3.07 Å [NiAs₄ tetrahedron, angles 89 to 115°]", "Pd1 and Pd2": "4 As at 2.50 to 2.62 Å, 2 Ni at 2.66 to 2.78 Å, 2 Hf at 2.86 to 2.88 Å and 3 Ti at 2.77 to 3.06 Å", "As1": "2 Ni at 2.31 and 2.52 Å, 2 Pd at 2.51 Å, 2 Ti at 2.65 Å and 1 Hf at 2.77 Å", "As2": "2 Ni at 2.31 and 2.61 Å, 2 Pd at 2.55 Å and 3 Ti (1 at 2.55 and 2 at 2.73 Å)", "As3": "2 Ni at 2.36 Å, 2 Pd at 2.58 and 2.62 Å, 2 Ti at 2.59 Å and 2 Hf at 2.93 Å", "As4": "2 Ni at 2.33 Å, 2 Pd at 2.50 and 2.53 Å, 3 Ti (1 at 2.63 and 2 at 2.81 Å) and 2 Hf at 2.72 Å"}, "shortest_distances_of_other_pairs_Å": {"Hf–Hf": 3.78, "Ti–Ti": 3.78, "Ni–Ni": 3.78, "Pd–Pd": 3.78}, "lowest_mixture_of_other_formulas": [{"formula": "Ti3Ni4As4", "space_group": "Pm", "share_of_atoms": 0.5, "formation_energy_eV_per_atom": -0.76, "structure_is_from": "OQMD"}, {"formula": "Hf3Pd4As4", "space_group": "Pm", "share_of_atoms": 0.283, "formation_energy_eV_per_atom": -0.847, "structure_is_from": "OQMD"}, {"formula": "HfPd5As", "space_group": "P4/mmm", "share_of_atoms": 0.097, "formation_energy_eV_per_atom": -0.684, "structure_is_from": "Alexandria"}, {"formula": "TiAs", "space_group": "P6_3/mmc", "share_of_atoms": 0.091, "formation_energy_eV_per_atom": -1.06, "structure_is_from": "the Materials Project"}, {"formula": "PdAs2", "space_group": "Pa-3", "share_of_atoms": 0.03, "formation_energy_eV_per_atom": -0.345, "structure_is_from": "the Materials Project"}], "energy_above_that_mixture_meV_per_atom": 37}, "notes_on_the_results": {"notes": ["Through its 5 As, Hf shares edges with 2 Hf, 4 Ti, 2 Ni and 4 Pd, and corners with 4 Ti, 6 Ni and 2 Pd. Through its 5 As, Ti1 shares edges with 2 Hf, 2 Ti, 2 Ni and 4 Pd, and corners with 4 Hf, 4 Ti (Ti–As–Ti 132 to 137°), 6 Ni and 2 Pd. Through its 5 As, Ti2 shares edges with 2 Hf, 2 Ti, 4 Ni and 2 Pd, and corners with 4 Ti (Ti–As–Ti 132 to 137°), 2 Ni and 6 Pd. Through its 4 As, Ni1 shares edges with 1 Hf, 3 Ti and 2 Pd, and corners with 3 Hf, 3 Ti, 4 Ni (Ni–As–Ni 106 to 126°) and 4 Pd. Through its 4 As, Ni2 shares edges with 1 Hf, 3 Ti and 2 Pd, and corners with 3 Hf, 5 Ti, 4 Ni (Ni–As–Ni 108 to 126°) and 4 Pd. Through its 4 As, Pd1 shares edges with 2 Hf, 3 Ti and 2 Ni, and corners with 2 Hf, 3 Ti, 4 Ni and 4 Pd (Pd–As–Pd 98 to 115°). Through its 4 As, Pd2 shares edges with 2 Hf, 3 Ti and 2 Ni, and corners with 5 Ti, 4 Ni and 4 Pd (Pd–As–Pd 96 to 115°).", "No lower state came from starting with parallel or opposed spins.", "It has no gap, as the valence and conduction bands overlap, by at least 0.22 eV.", "With spin–orbit coupling it has no gap, as the valence and conduction bands overlap by at least 0.22 eV. Without it there is none, as they overlap by at least 0.22 eV. The two overlaps come from different k-points, so a change in them needn't all be the coupling's."]}, "run_times": {"relaxation_and_ground_state": ["The learned potential PET-OMat, first guess at the structure, which DFT may not use (11 atoms): 12 s on 4 vCPUs (AMD EPYC).", "r²SCAN single point, 4 runs (11 atoms): from 29 s to 36 s (both of those: 192 k-points, light settings) on 4 vCPUs (Intel Xeon), summing to 2.2 min.", "r²SCAN single point, 8 runs: from 10 s (11 atoms, 192 k-points, spin-polarised, light settings) to 52 s (22 atoms, 96 k-points, spin-polarised, light settings) on 16 vCPUs, summing to 3.2 min.", "r²SCAN relaxation (11 atoms, 216 k-points, 5 steps): 52 s on 16 vCPUs (Intel Xeon).", "r²SCAN single point with band energies, 3 runs (11 atoms, 252 k-points): from 35 s (bands at 56 k-points) to 1.9 min (bands at 1,148 k-points) on 16 vCPUs (Intel Xeon), summing to 3.7 min.", "r²SCAN single point with band energies (11 atoms, 252 k-points, bands at 20 k-points): 64 s on 4 vCPUs (Intel Xeon).", "r²SCAN single point with density of states (11 atoms, 96 k-points, 768-point k-mesh for the density of states): 11 s on 16 vCPUs (AMD EPYC).", "r²SCAN+SOC single point with density of states (11 atoms, 96 k-points, 768-point k-mesh for the density of states): 3.5 min on 16 vCPUs (Intel Xeon).", "r²SCAN+SOC single point with band energies (11 atoms, 96 k-points, bands at 15 k-points): 53 s on 16 vCPUs (Intel Xeon).", "Together these used 3.5 vCPU-hours."]}}